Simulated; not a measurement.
{"formula": "BaTiO3", "space_group": "R3m", "property": "core-level binding energy in X-ray photoemission", "of": {"line": "O 1s"}, "method": {"name": "HSE06 without the valence electrons' spin–orbit coupling, with a core electron taken out of one atom in a supercell of 80 atoms, and the valence electrons relaxed (ΔSCF)", "program": "dft", "known_error": "In our tests without moments, this calculation in HSE06 missed 25 measured lines of B to Ti by 0.45 eV on average, mostly on the low side."}, "notes": ["The hole leaves the supercell charged. The DFT code adds 0.39 eV for its periodic images, with the electrons' permittivity of 4.9 to 5.4 that it gives in r²SCAN.", "Counted from the valence band's top, an energy tells as much of that top as of the atom's charge, and a spectrum that is counted from the Fermi level would lie higher.", "The energies are the calculation's own, with no measured line to set their scale. In the supercell, the DFT code's search for a lower state of the electrons was off. Satellites, vibrations and surfaces are left out.", "The remaining notes are on the crystal's structure and ground state.", "The gap in r²SCAN is typically 20 to 30% too narrow, by our tests."], "structure": {"cell": {"a": 5.68, "c": 6.994}, "sites": [["Ba", "3a", 0, 0, 0], ["Ti", "3a", 0, 0, 0.4865], ["O", "9b", 0.1635, 0.8365, 0.3496]], "relaxed_in": "r²SCAN", "starting_structure": "a measured one from the Crystallography Open Database"}, "values": {"binding_energy_from_the_valence_band_top_eV": 526.19, "counted_from": "the valence band's top"}, "ground_state": {"method": "r²SCAN", "program": "dft", "energy_above_hull_meV_per_atom": 0, "magnetic_order": "none"}, "notes_on_the_results": {"notes": ["The same calculation in plain r²SCAN gives 527.54 eV. Part of that difference is the core's own, and alike in all of the element's crystals."]}, "run_times": {"this_property": ["HSE06 single point (5 atoms, 4×4×4 k-mesh): 7 s on 16 vCPUs (AMD EPYC).", "r²SCAN DFPT permittivity and Born charges with their ground state (5 atoms, 250 k-points, 250-point k-mesh for the density and further k-points of its own for the field's response): 8 s on 4 vCPUs (AMD EPYC).", "pydefect, image-charge correction: 2 s on 4 vCPUs (AMD EPYC).", "HSE06 ΔSCF core-level binding energy from a ground state and a spin-polarised core-hole run (80 atoms, 4 k-points): 12 min on 32 vCPUs (AMD EPYC).", "r²SCAN single point (5 atoms, 4×4×4 k-mesh): 4 s on 4 vCPUs (AMD EPYC).", "r²SCAN ΔSCF core-level binding energy from a ground state and a spin-polarised core-hole run (80 atoms, 4 k-points): 61 s on 16 vCPUs (AMD EPYC).", "Together these used 6.9 vCPU-hours."]}}